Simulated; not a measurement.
{"formula": "La2CoCuAu", "space_group": "Cmcm", "property": "plasma frequency and Fermi velocity", "method": {"name": "r²SCAN", "program": "The DFT code and BoltzTraP2 26.3.1", "known_error": "In our tests on 28 metals, its plasma frequencies missed the measured ones by 13% in the median and were mostly too high, most of all in the magnets Fe and FeSn, at 1.7 and 2.6 times the measured."}, "notes": ["BoltzTraP2 interpolated the bands from 14036 irreducible k-points. The sums over the Fermi surface are at 300 K, without spin–orbit coupling. The plasma frequency is Drude's, unscreened. All electrons are taken to have one mean free path λ, which isn't calculated. Correlations that make electrons heavier are left out.", "These are the figures of the magnetic order that is given, and can change much with that order.", "The remaining notes are on the crystal's structure and ground state.", "r²SCAN puts the magnetic metals Cr, Fe and Co too low in energy beside many of their compounds, so one that has been made can seem unstable, most of all where that element is among its competing phases.", "r²SCAN can give a metal moments that are too large, or that the real one lacks, and can choose the wrong order."], "caution": "The crystal's structure or ground state is in some doubt; see the notes after the results.", "values": {"plasma_frequency_eV": 2.68, "rms_fermi_velocity_1e5_m_per_s": 2.83, "resistivity_times_mean_free_path_1e-16_ohm_m2": 21.9, "lowest_plasma_frequency_eV": 2.4, "highest_plasma_frequency_eV": 3.07, "resistivity_times_mean_free_path_along_best_axis_1e-16_ohm_m2": 17.4, "resistivity_times_mean_free_path_along_worst_axis_1e-16_ohm_m2": 25.8, "spin_polarisation_of_current_percent": 15}, "structure": {"cell": {"a": 7.989, "b": 13.891, "c": 4.357}, "sites": [["La", "8g", 0.2436, 0.119, 0.25], ["Co", "4c", 0, 0.9707, 0.25], ["Cu", "4c", 0, 0.797, 0.25], ["Au", "4c", 0, 0.3128, 0.25]], "relaxed_in": "r²SCAN", "starting_structure": "a calculated one from the Alexandria database"}, "ground_state": {"method": "r²SCAN", "program": "dft", "energy_above_hull_meV_per_atom": 83, "magnetic_order": "ferromagnetic", "kind_of_order_is_decided_in_this_method": false}, "notes_on_the_results": {"notes": ["The plasma frequency is 3.07 eV along c, 2.52 along b and 2.40 along a, with a root mean square of 2.68.", "The resistivity times λ is 17.4 × 10⁻¹⁶ Ω m² along c, 24.5 along b and 25.8 along a, with a harmonic mean of 21.9.", "The mean plasma frequency is 2.03 eV for the majority spin and 1.75 eV for the minority spin, which add in squares. In these sums the two spins have 0.29 and 0.53 states per eV and atom, with root-mean-square velocities of 3.60 and 2.30 × 10⁵ m/s. With one relaxation time, the current's spin polarisation is 15%, in favour of the majority spin.", "The remaining notes are on the crystal's structure and ground state.", "The crystal's relaxation moved far from the starting structure.", "The crystal's relaxation began in space group P2_1/m with 10 atoms in the primitive cell, and ended within 0.03 Å of the higher symmetry of space group Cmcm.", "The magnetic order is undecided, since the lowest states are too close to rank with confidence."]}, "run_times": {"this_property": ["r²SCAN single point with band energies, 52 runs (10 atoms, 384 k-points, spin-polarised): from 40 s (bands at 91 k-points) to 83 s (bands at 484 k-points) on 16 vCPUs (AMD EPYC), summing to 55 min.", "BoltzTraP2, band interpolation and Boltzmann transport, 4 runs (10 atoms, 14 bands): from 4 s (91 irreducible k-points) to 18 s (1,746 irreducible k-points) on 4 vCPUs (AMD EPYC), summing to 32 s.", "BoltzTraP2, band interpolation and Boltzmann transport, 2 runs (10 atoms, 14 bands): 56 s (4,774 irreducible k-points) and 10 min (14,036 irreducible k-points) on 32 vCPUs.", "Together these used 21 vCPU-hours."]}}